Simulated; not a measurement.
{"formula": "ScTaPd14", "space_group": "P4/mmm", "property": "optical response and colour of a metal", "method": {"name": "r²SCAN", "program": "dft", "known_error": "In our tests on 21 metals, its reflectance near 633 nm missed the measured one by 4 percentage points in the median, but by 19 to 28 in copper, TiN and AuAl₂, and in an earlier test by 38 in VN."}, "notes": ["The spectrum is that of independent particles, without local fields or spin–orbit coupling. The free electrons' damping isn't calculated, but taken as 0.1 eV. The transitions between bands are smeared by 0.1 eV, and their lifetimes, which would smooth peaks and dips, are left out.", "A reflectance is a flat surface's at normal incidence, and the colour is that of its mirror reflection in daylight. They and ε are means over polarisations. The film is free-standing and has that mean ε, and the sunlight is AM1.5G. The sphere is far smaller than the wavelength, and a value for a range is a mean over photon energy.", "The lowest plasmon is taken as the first energy at which ε₁ rises through zero with an ε₂ under 2, or under 5 if that zero is sharp. The strongest peak of energy loss can lie far higher. Over 8 eV ε₁ often grazes zero, so the plasmon can be many eV wide, and another zero could have counted. Its energy hasn't been tested against measurement."], "values": {"unscreened_plasma_energy_of_free_electrons_eV": 4.0, "least_unscreened_plasma_energy_over_polarisations_eV": 3.65, "polarisation_of_plasmon_and_onset": "across c", "lowest_plasmon_eV": 8.51, "interband_onset_eV": null, "reflectance_percent": {"450 nm": 59, "550 nm": 62, "633 nm": 63, "650 nm": 62}, "permittivity_at_633_nm": {"ε1": -3.0, "ε2": 32}, "interband_ε2": {"0.5 eV": 84, "0.75 eV": 46, "1 eV": 35, "1.25 eV": 27, "1.5 eV": 24, "2 eV": 30, "3 eV": 16, "5 eV": 6.3}, "plasmonic_quality_−ε1/ε2_at_633_nm": 0.1, "colour_CIELAB": {"L*": 83, "a*": 0, "b*": 2, "C*": 2}, "sunlight_absorbed_by_an_opaque_piece_percent": 37, "daylight_through_a_10_nm_film_percent": 16, "width_of_hyperbolic_range_eV": 0.0, "absorption_of_a_small_sphere_in_water_um2_per_um3": {"400 to 700 nm": 12, "700 to 1350 nm": 4.7}, "mean_interband_ε2_from_800_to_2500_nm": 39}, "structure": {"cell": {"a": 5.571, "c": 7.838}, "sites": [["Sc", "1a", 0, 0, 0], ["Ta", "1c", 0.5, 0.5, 0], ["Pd", "1b", 0, 0, 0.5], ["Pd", "1d", 0.5, 0.5, 0.5], ["Pd", "2e", 0, 0.5, 0.5], ["Pd", "2f", 0, 0.5, 0], ["Pd", "8r", 0.2529, 0.2529, 0.2453]], "relaxed_in": "r²SCAN", "starting_structure": "a calculated one from the Alexandria database"}, "ground_state": {"method": "r²SCAN", "program": "dft", "energy_above_hull_meV_per_atom": 35, "magnetic_order": "none"}, "notes_on_the_results": {"notes": ["The free electrons' plasma energy is 4.00 eV (4.2 across c and 3.6 along c). The plasmon is given for light polarised across c, where the crystal conducts best. That polarisation's ε₁ first rises through zero at 1.51 eV, but with an ε₂ of 24 that is too damped to count as a plasmon. The lowest zero that is sharp, or has little loss, is the plasmon at 8.51 eV.", "Up to 8 eV, the mean ε₂ of the transitions between bands has a local peak of 34 at 1.8 eV. For light polarised across c, the ε₂ of the transitions between bands is already over 1 at 0.3 eV, the lowest energy that is looked at, so no onset is given. A clear window, in which it stays under 1 just above the plasmon, is looked for only where the plasmon lies under 5 eV.", "At 633 nm, by axis, ε is −4.8 + 28i across c and 0.39 + 38i along c.", "The absorption of a small sphere of it in water has no strong, clear peak between 0.5 and 5 eV, but rises to 84 μm² per μm³ by 5 eV. The sphere's plasmon needs ε₁ near −3.5 and a small ε₂.", "From 1.30 eV to 1.51 eV, ε₁ is negative for one polarisation and positive for another, and that is the widest of several such stretches. But to count as hyperbolic it has to be larger in size than ε₂ in both, and no such range is 0.05 eV wide. Within that stretch it comes nearest at 1.39 eV, where ε is −3.9 + 24i across c and 4.4 + 26i along c."]}, "run_times": {"this_property": ["r²SCAN single point with independent-particle optics (16 atoms, 256 k-points, 294 bands, k·p interpolation between the k-points): 10 min on 4 vCPUs (Intel Xeon)."]}}